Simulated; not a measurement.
{"formula": "SrO", "space_group": "Fm-3m", "property": "an insulator's gap by self-consistent GW, with excitons in the screening", "method": {"name": "QSGW with the vertex, starting from the crystal as relaxed in r²SCAN", "program": "VASP 6.6.1; our DFT code", "as_run": ["QSGW with the vertex, by VASP on top of our DFT code's G₀W₀, on the structure that r²SCAN relaxed in our DFT code, without spin–orbit coupling or phonons. Starting from HSE06, the levels and orbitals are iterated in both G and the screening, first plainly and then with the attraction between electrons and holes in the screening."], "by_quantity": ["band gap, least direct gap: QSGW with the vertex"], "in_general": "Quasiparticle self-consistent GW, with a vertex that adds the attraction between electrons and holes to its screening, and so removes most of plain QSGW's excess. A like method missed measured gaps by 0.3 eV on average over 101 crystals (Großmann and colleagues, 2025). Spin–orbit coupling and phonons, which both narrow gaps, are left out. Our DFT code calculates the first step and VASP the further cycles. Our own scripts extrapolate the first step in plane waves and k-points, add the cycles' change, corrected for their coarse mesh, and interpolate onto denser bands.", "caveats": ["The vertex's step is from 27 k-points, with 7 filled bands and 49 empty ones. The numerical error is about ±0.17 eV, its largest part from the vertex's bands and cycles."]}, "notes": ["QSGW with the vertex, by VASP on top of our DFT code's G₀W₀, on the structure that r²SCAN relaxed in our DFT code, without spin–orbit coupling or phonons. Starting from HSE06, the levels and orbitals are iterated in both G and the screening, first plainly and then with the attraction between electrons and holes in the screening.", "The attraction between electrons and holes makes the electrons screen more strongly, and that is what narrows the gap."], "structure": {"cell": {"a": 5.16}, "sites": [["Sr", "4a", 0, 0, 0], ["O", "4b", 0.5, 0.5, 0.5]], "relaxed_in": "r²SCAN", "starting_structure": "a measured one from the Crystallography Open Database"}, "values": {"band_gap_by_QSGW_with_the_vertex_in_eV": 6.53, "least_direct_gap_by_QSGW_with_the_vertex_in_eV": 6.63}, "notes_on_the_results": {"notes": ["Band gap by QSGW with the vertex: 6.53 eV, indirect, from Γ to X. The least direct gap is 6.63 eV, at X.", "Between the two edge states HSE06 gives a gap of 4.79 eV, one step of GW from it gives 6.07, QSGW gives 7.30 and QSGW with the vertex gives 6.53."], "on_the_method": {"uncertainty_of_the_calculation": {"band gap": "0.17 eV"}}}, "run_times": {"this_calculation": ["Our DFT code, G₀W₀@HSE06 quasiparticle energies with their ground state, 2 runs (2 atoms, 86 bands, 100 eV screening cutoff): 11 s (4×4×4 k-mesh) and 19 s (128 k-points) on 4 vCPUs (Intel Xeon).", "Our DFT code, G₀W₀@r²SCAN quasiparticle energies with their ground state, 4 runs (2 atoms, 16 k-points): from 1 s (86 bands, 100 eV screening cutoff) to 59 s (1,154 bands, 600 eV screening cutoff) on 4 vCPUs (Intel Xeon), summing to 88 s.", "Our DFT code, r²SCAN single point with band energies, 2 runs (2 atoms, 7×7×7 k-mesh): 1 s (bands at 9 k-points) and 1 s (bands at 3 k-points) on 4 vCPUs (Intel Xeon)."]}}